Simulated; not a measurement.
{"formula": "Hf2Ti4In3N3", "space_group": "C2/c", "property": "electric field gradients and quadrupole couplings", "method": {"name": "r²SCAN", "program": "dft", "known_error": "In our tests on 74 crystals, 83 quadrupole couplings of various elements lay typically 10% from the measured ones, and within 25% four times in five, though small ones can be far off."}, "notes": ["The gradients are for atoms at rest. Vzz is the tensor's principal value of largest size. A coupling is the size of eQVzz/h, for the isotope's tabulated quadrupole moment Q (Stone, IAEA, INDC(NDS)-0833, 2021). A site's number counts its element's sites in the structure's order.", "Spin–orbit coupling is left out, which can move the gradients at and beside Hf and In. In our tests it moved some heavy elements' by next to nothing, and Bi's in Bi₂Se₃ by over half."], "caution": "Some of these results are doubtful; see the notes after them.", "structure": {"cell": {"a": 9.383, "b": 5.419, "c": 14.611, "beta": 102.37}, "sites": [["Hf", "8f", 0.0538, 0.0832, 0.9125], ["Ti", "8f", 0.1096, 0.4165, 0.0784], ["Ti", "8f", 0.2239, 0.4169, 0.4216], ["In", "4e", 0, 0.5623, 0.25], ["In", "8f", 0.1774, 0.094, 0.2503], ["N", "4c", 0.25, 0.25, 0], ["N", "8f", 0.0842, 0.2523, 0.5]], "relaxed_in": "r²SCAN", "starting_structure": "a calculated one from the Open Quantum Materials Database"}, "values": {"sites": {"Hf": {"Vzz_1e21_V_per_m2": 8.03, "asymmetry": 0.07, "isotope": "177Hf", "quadrupole_coupling_size_MHz": 654, "highest_NQR_line_MHz": 140}, "Ti1": {"Vzz_1e21_V_per_m2": 1.49, "asymmetry": 0.2, "isotope": "49Ti", "quadrupole_coupling_size_MHz": 8.87, "highest_NQR_line_MHz": 1.89}, "Ti2": {"Vzz_1e21_V_per_m2": 1.53, "asymmetry": 0.21, "isotope": "49Ti", "quadrupole_coupling_size_MHz": 9.15, "highest_NQR_line_MHz": 1.95}, "In1": {"Vzz_1e21_V_per_m2": -21.5, "asymmetry": 0.14, "Vzz_axis": "at 36° to its shortest bond (to Ti)", "isotope": "115In", "quadrupole_coupling_size_MHz": 402, "highest_NQR_line_MHz": 66.9}, "In2": {"Vzz_1e21_V_per_m2": -21.7, "asymmetry": 0.14, "Vzz_axis": "at 36° to its shortest bond (to Ti)", "isotope": "115In", "quadrupole_coupling_size_MHz": 405, "highest_NQR_line_MHz": 67.3}, "N1": {"Vzz_1e21_V_per_m2": -0.15, "asymmetry": 0.78, "isotope": "14N", "quadrupole_coupling_size_MHz": 0.075, "highest_NQR_line_MHz": 0.071}, "N2": {"Vzz_1e21_V_per_m2": 0.13, "asymmetry": 0.65, "isotope": "14N", "quadrupole_coupling_size_MHz": 0.063, "highest_NQR_line_MHz": 0.058}}}, "ground_state": {"method": "r²SCAN", "program": "dft", "energy_above_hull_meV_per_atom": 10, "magnetic_order": "none"}, "notes_on_the_results": {"notes": ["By Löwdin's projections, In1's p orbital along the axis of Vzz holds 1.07 electrons, and the two across it 0.67 each on average; In2's p orbital along the axis of Vzz holds 1.07 electrons, and the two across it 0.67 each on average. These counts move charge from anions to cations, so they compare only between sites with like neighbours, and to about 0.03 electron. In our tests such counts followed large changes of a gradient, but not always those of about 10%.", "At Hf, Ti1, Ti2, N1 and N2, a coarser mesh of k-points may change the gradient by up to a quarter, or by 0.04 × 10²¹ V/m² where it is small."]}, "run_times": {"this_property": ["r²SCAN single point with electric field gradients, 2 runs (24 atoms): 43 s (243 k-points) and 93 s (576 k-points) on 16 vCPUs (Intel Xeon).", "r²SCAN single point (24 atoms, 243 k-points): 53 s on 16 vCPUs (Intel Xeon).", "Together these used 50 vCPU-minutes."]}}